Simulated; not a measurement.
{"formula": "LaSb3O9", "space_group": "Cmcm", "property": "point defect", "of": {"defect": "La on Sb's site", "site": ["Sb", "4a", 0, 0, 0]}, "method": {"name": "HSE06 supercell at one k-point, with the atoms held where r²SCAN left them after a search in PBEsol, and corrected for its size", "program": "VASP 6.6.1, with our DFT code for the band gap and the permittivities, and pydefect 0.10.1 for the correction", "known_error": "This sort of defect wasn't checked systematically, but donors' levels deeper than 0.1 eV were 0.3 eV from measured ones on average, and anion vacancies' 0.5 eV; it binds localised holes less deeply than our study in r²SCAN, by up to 2 eV in the widest gaps."}, "notes": ["Where La has a partly filled d or f shell, its levels are less sure, since its structures and spins come from semilocal functionals, and a hybrid too can misplace such a shell.", "Only the nearest neighbours are listed, so longer bonds may be left out.", "The remaining notes are on the crystal's structure and ground state.", "The gap in r²SCAN is typically 20 to 30% too narrow, by our tests."], "caution": "Some of these results are doubtful; see the notes after them.", "structure": {"cell": {"a": 6.556, "b": 8.894, "c": 11.816}, "sites": [["La", "4c", 0, 0.2552, 0.25], ["Sb", "4a", 0, 0, 0], ["Sb", "8f", 0, 0.3783, 0.5917], ["O", "4c", 0, 0.5607, 0.25], ["O", "8f", 0, 0.1638, 0.6151], ["O", "8f", 0, 0.3961, 0.074], ["O", "16h", 0.196, 0.112, 0.0984]], "relaxed_in": "r²SCAN", "starting_structure": "a measured one from the Crystallography Open Database"}, "values": {"host_band_gap_eV": 3.51, "stable_charges": [0, -1, -2], "further_charges_may_be_stable": true, "transition_levels": [{"charges": "0/-1", "above_valence_band_eV": null, "below_conduction_band_eV": null}, {"charges": "-1/-2", "above_valence_band_eV": 0.92, "below_conduction_band_eV": 2.6}]}, "ground_state": {"method": "r²SCAN", "program": "our DFT code", "energy_above_hull_meV_per_atom": 0, "magnetic_order": "none"}, "notes_on_the_results": {"notes": ["Charges from 0 to −2 were calculated, in a supercell of 104 atoms whose images lie 11.0 Å apart. There, at one mean-value k-point, away from Γ, VASP relaxed ten defect structures with PBEsol, and then, with r²SCAN, the best at each charge that the defect held. A relaxation stops, often at its first step in the second functional, once it is predicted to gain under 4 meV more in the first or 8 meV in the second, and that gain is counted. One that runs out of steps may have up to 50 meV left. The size correction (after Kumagai and Oba) uses a static permittivity of 12.7 to 19.9 by axis. Of two sites it is on the one that is lowest at a charge of −2, by 1.67 eV in PBEsol. Its other charges were started only there, and on another site its levels may differ.", "VASP then ran HSE06 on two of the defect's structures and on the perfect cell, with the atoms held. Those are the states that were stable in r²SCAN or might become so, with any other spin that lay lowest in PBEsol but that neither of the two could hold, and the hybrid hasn't tested any other charge. The valence-band top is the perfect cell's highest level, moved by r²SCAN's step from its k-point to the true top, and the gap of 3.5 eV is HSE06's by our DFT code. These values leave out spin–orbit coupling, which hardly changes the ground state's gap.", "As the Fermi level rises through the gap, the defect's charge goes from 0 to −1, then −2. (0/−1) isn't settled: at a charge of 0, a further hole may well be held like the one before it, but this method can't show by how much. (−1/−2) lies 0.92 eV above the valence-band top and 2.60 eV below the conduction-band bottom. It isn't known whether the defect can turn positive.", "Counting from the valence-band top, the study from r²SCAN's energies, in the same gap, has (0/−1) not settled; (−1/−2) at 1.25 eV. That study's energy at a charge of −1 isn't plain r²SCAN's, whose self-interaction tends to spread a carrier. The trapped hole's energy is taken from its orbital, as calculated in the same structure without that carrier.", "At a charge of −2, it has 6 O at 2.38 Å, where Sb had 6 O at 2.00 Å. At a charge of −1, with one unpaired electron and 75% of the atoms' spin on one O, it has 6 O at 2.31 to 2.54 Å, where Sb had 6 O at 2.00 Å.", "At a charge of −1, HSE06 leaves a force of 0.7 eV/Å, net of any in the perfect cell, on an atom, so that state might gain up to some tenths of an eV by relaxing. With self-interaction taken out, the study in r²SCAN traps a hole 1.25 eV from the valence-band top, at a charge of −1. Methods can differ by half an eV or more on such a carrier, even on one structure.", "HSE06 often makes so wide a gap too narrow, by a few tenths of an eV or, in the widest, by over 2 eV, so levels may lie further from one edge or both than is given, and one just inside the true gap may be missed.", "The remaining notes are on the crystal's structure and ground state.", "The crystal's relaxation began in space group P2_1/m with 26 atoms in the primitive cell, and ended within 0.03 Å of the higher symmetry of space group Cmcm."]}, "run_times": {"this_property": ["Our DFT code, r²SCAN single point (26 atoms, 24 k-points): 29 s on 4 vCPUs (Intel Xeon).", "Our DFT code, r²SCAN single point (26 atoms, 120 k-points): 14 s on 16 vCPUs (AMD EPYC).", "Our DFT code, HSE06 single point (26 atoms, 24 k-points): 1.8 min on 16 vCPUs (AMD EPYC).", "Our DFT code, r²SCAN single point with band energies (26 atoms, 72 k-points, bands at 4 k-points): 9 s on 16 vCPUs (AMD EPYC).", "Our DFT code, r²SCAN DFPT Γ-point phonons, permittivity and Born charges with their ground state (26 atoms, 48 k-points, further k-points of its own for the field's response): 2.1 min on 16 vCPUs (AMD EPYC).", "pydefect, finite-size charge corrections, 16 runs: 2 to 3 s each on 4 vCPUs, summing to 37 s.", "Its runs, timed or not, include those on the perfect crystal, and the semilocal search for the defect's structures."]}}